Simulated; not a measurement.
{"formula": "Rb3Pr2PmS6", "space_group": "C2/m", "property": "refractive index and optical absorption", "method": {"name": "r²SCAN+rVV10 by independent particles, moved to HSE06's gap, without excitons, local fields, phonons or spin–orbit coupling", "program": "our DFT code", "known_error": "We have no test with 4f electrons held in the core, and in our tests on 54 other crystals with direct gaps over 1.2 eV, it missed the refractive index measured below the gap by 3% on average."}, "notes": ["The 4f electrons of Pr and Pm are held in the core, so every transition from or to them is missing, and the real crystal can absorb light below these onsets.", "The onsets share the error of HSE06's gap. In our tests on six semiconductors with 4f electrons in the core, HSE06's gap was narrower than the measured one, mostly an edge of absorption, by 0.35 eV on average and by up to 0.6.", "Coordinates of k are in the reciprocal axes of the conventional cell.", "The remaining notes are on the crystal's structure and ground state.", "Pr and Pm are calculated as trivalent, with their 4f electrons held in the core, so those moments and levels are left out. Their PAW files are pslibrary's, regenerated with an added f projector that was set by agreement with VASP.", "The gap in r²SCAN+rVV10 is usually too narrow, but the 4f levels that are left out, above all Pr's and Tb's, can really lie inside a wide gap, and make the real one narrower still."], "values": {"refractive_index_at_long_wavelengths": 2.16, "electronic_permittivity": 4.66, "refractive_index_at_589_nm": 2.27, "refractive_index_at_589_nm_by_polarisation": {"perpendicular to the ab plane": 2.18, "along a": 2.31, "along b": 2.31}, "birefringence_at_long_wavelengths": 0.106, "birefringence_at_589_nm": 0.135, "abbe_number": 14, "onset_of_direct_absorption_at_1_per_μm_eV": 3.56, "onset_above_band_gap_eV": 0.43, "onset_of_direct_absorption_at_10_per_μm_eV": 3.67, "direct_absorption_at_589_nm_per_μm": 0, "efficiency_of_an_ideal_solar_cell_0.5_μm_thick_by_direct_absorption_percent": 0.9}, "structure": {"cell": {"a": 7.286, "b": 12.621, "c": 8.01, "beta": 107.65}, "sites": [["Rb", "2a", 0, 0, 0], ["Rb", "4g", 0, 0.3328, 0], ["Pr", "4h", 0, 0.1667, 0.5], ["Pm", "2d", 0, 0.5, 0.5], ["S", "4i", 0.2373, 0, 0.7006], ["S", "8j", 0.2316, 0.3352, 0.7007]], "relaxed_in": "r²SCAN+rVV10", "starting_structure": "a calculated one from the Alexandria database"}, "ground_state": {"method": "r²SCAN+rVV10", "program": "our DFT code", "energy_above_hull_meV_per_atom": 1, "magnetic_order_without_4f_moments": "none"}, "notes_on_the_results": {"notes": ["Every transition is moved up by 0.62 eV, which makes the least direct gap 3.42 eV, as in HSE06. The band gap in HSE06 is 3.13 eV, and without phonons nothing is absorbed between the two.", "The transition across r²SCAN+rVV10's least direct gap, at a point near k = (0.5, 0.39, −0.47), is forbidden or nearly so: its Kane energy 2|p|²/m is under 0.01 eV. The first transition at that point whose mean Kane energy is 1 eV or more lies 0.19 eV higher.", "The polarisations' onsets lie close together: their spread, from where one reaches 1 per μm to where all do, is 0.02 eV.", "Up to 10 eV, the mean ε₂, smoothed by 0.1 eV, has peaks of 6.1 at 4.4 eV and 8.1 at 7.1 eV.", "Sunlight (AM1.5G) offers 1.3 mA/cm² above the band gap of 3.13 eV, of which a film 500 nm thick on a mirror, with no reflection at its front, absorbs 0.4 by direct transitions. With only the radiative loss of a perfect absorber with that gap, a film's efficiency would be 0.9%."]}, "run_times": {"this_property": ["Our DFT code, HSE06 single point with band energies (12 atoms, 30 k-points, bands at 6 k-points): 3.5 min on 16 vCPUs (Intel Xeon).", "Our DFT code, r²SCAN+rVV10 single point with independent-particle optics (12 atoms, 48 k-points, 126 bands, k·p interpolation between the k-points): 3.0 min on 4 vCPUs (Intel Xeon).", "Our DFT code, r²SCAN+rVV10 single point with independent-particle optics (12 atoms, 48 k-points, 1 k-point for the optics, 42 empty bands): 74 s on 4 vCPUs (Intel Xeon).", "Together these used 73 vCPU-minutes."]}}